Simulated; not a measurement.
{"film": "amorphous In–Ga–Zn oxide (In:Ga:Zn = 3:1:2)", "defect": "one added H", "series": "Added H atoms in amorphous In–Ga–Zn oxide (In:Ga:Zn = 3:1:2), from site to site", "method": "Plane-wave PAW DFT in our DFT code, at the one k-point (¼, ¼, ¼) and at the film's own fixed lattice. r²SCAN found the structures, with the middle of a smooth cutoff at 330 eV in the searches and then at 540 eV. HSE06, DD-PBE0 and HISS are single points at those structures, at 510 eV. DD-PBE0 has 1/ε∞ = 0.26 of exact exchange, by the film's calculated ε∞, and HISS is a double range-separated hybrid. An even number of electrons was relaxed without spin, and then tested for a lower magnetic state in r²SCAN, but in the hybrids only at saddles with a narrow gap. \"HSE06, relaxed\" is no single point, but has each structure converged again in HSE06. At each charge DFT relaxed starting structures about the site, and for a full shell that stayed there a learned potential proposed more. The lowest form at the site was taken, which needn't be the lowest in the cell. Where hops were searched, it then settled, step by step, into any lower minimum that it reaches with its electrons kept, either over less than 0.2 eV or, if that minimum is no hop away, by a way no higher than its lowest hop. Values are for the settled form unless they say otherwise. H was searched throughout one sphere, of radius 3.5 Å about an O, so its forms lie at different places. At +1 it's a hydroxyl. At −1 it was searched as H⁻ on metal, and separately as a hydroxyl beside two electrons that metals trap within 4.2 Å of the H, and a level takes the lower of those in each method unless it says otherwise. That second search mostly began by drawing two metals together as the O between them made way. It had no learned potential, hops or settling, so how fast its form arises is unknown, and charge 0 wasn't started from it. A hop moves an O or H by over 1.5 Å to another site, or changes what an H is bonded to. It keeps any trapped electrons at every minimum and saddle on its way, and in r²SCAN has a barrier back of at least 0.15 eV. Its barrier is r²SCAN's highest saddle over the start, with no zero-point energy or correction for images. Where it has several, those within 0.1 eV of that one were tested too, and some lower ones, as where its prefactor is large. Its rate adds the waiting time over any of them that lengthens the wait by a quarter or more in some method. An untested one may still be the slowest. A rate is along that one way, and counts no time in any minimum but the start. A hop's end may fall further. A single hop may be undone, so these aren't the activation energies of diffusion. Climbing-image nudged elastic bands (NEBs) ran towards the likeliest neighbouring minima. A saddle was sought at each hump, and any that converged was relaxed down both sides, until saddles, or NEBs with no hump, joined the two ends, or a few rounds had run. The lowest hops found are given, with each sort of end in turn. Rates are from harmonic transition-state theory with quantum modes and no thermal expansion, times Skodje and Truhlar's tunnelling factor for a parabolic barrier. A prefactor is one saddle's rate divided by exp(−barrier/kT), so it includes the zero-point energy, which the barrier leaves out. Every method's rate has r²SCAN's prefactor, in which any other mode within 15 cm⁻¹ of zero counts as 15. The modes are the whole cell's, at the lower cutoff. Structures and charges are r²SCAN's. In, Ga and Zn count as bonded to O within 2.65, 2.35 and 2.5 Å, and to H within 2.45, 2.2 and 2.25. A bond to O is broken or made if it passes that by 0.15 Å on both sides. Coordinates are in Å from the O, the vacant site, the H or the middle of two H.", "film's_making": "The film is modelled by 7 cubic, periodic and stoichiometric cells of 168 atoms, with no surface and no hydrogen of their own. A learned potential cooled each from a melt, at 10 K/ps from 1,900 to 700 K, at no pressure. 1 more of this film's cells was dropped for beginning to crystallise. r²SCAN relaxed the cells to zero pressure, though a cube keeps a shear stress of about 1 GPa, and aged them: it put a vacancy (neutral, and +2) or a proton at each O, or a hydride beside each metal atom, relaxed, undid that and relaxed again, and kept any form that was over 0.04 eV lower with no O–O or metal–metal bond. A wider search can still find lower ones. A sputtered or ALD film isn't made so, and its structure may differ.", "known_errors": "At 34 sites r²SCAN's search was repeated with twice the effort and another seed. Of their 50 lowest barriers, 37 stayed within 0.05 eV. The rest moved by a median of 24%, and three several-fold, mostly as the defect began in another form. At the full cutoff and with opposite finite differences, 12 hops' r²SCAN prefactors moved by 0.08 of a decade (root mean square; 20%), but the harmonic approximation itself wasn't tested. Converged again in cells eight times as large, in r²SCAN at the lower cutoff, 61 barriers moved by 0.10 eV (root mean square; 12% of their mean), and most where the defect rearranges the film widely. Nine more had saddles whose filled level lay over r²SCAN's conduction edge or within 0.3 eV of it, and at least four of those ionised. Even with their electrons kept at the defect, the nine fell by 25% on average (17% in HSE06 at those structures), and two by over 75%. At the same structures, 31 r²SCAN barriers differed in VASP by 0.05 eV (root mean square; 6%). Against the RPA at the same structures, 36 barriers of defects with H were on average 12% lower in r²SCAN, and 7 to 8% in HSE06 and DD-PBE0, while HISS's scattered by 12%. For 24 of bare vacancies, the root mean square difference was 5% in HSE06 and DD-PBE0, 10% in r²SCAN and 14% in HISS. ", "lab_check": "We found no measurement of single hops in a film, or of H⁻'s, so only H⁺'s long-range diffusion was tested. For H⁺ in crystalline In₂O₃, HSE06's diffusivity at 450 °C was 6 times the measured one, within our bar of 30 times, but its activation energy was 44% (0.21 eV) too high, which misses our bar of 25%. In amorphous InGaZnO₄, HSE06's diffusivity (a geometric mean of eight cells) was off from four measured ones by a factor of 12 (from the logarithms' root mean square), within the bar of 30, being about 12 times too low at 100 °C and 19 times too high at 400. Its activation energy was 54% (0.44 eV) over the slope through those four, which misses the bar of 25%, and the other methods' were 46 to 68% over. The search was widened after the first comparison, in which HSE06 had a factor of 14 and 61%. The four are from one study, by way of a later paper's figure, of films rich in H whose ratio we took to be 1:1:1, and don't lie on one line: deuterium's slope up to 200 °C is 0.89 eV, and H's from 300 °C is 1.29. In crystalline ZnO, where we set no bar as measured slopes disagree, HSE06's diffusivity at 300 °C was about 85 times two measured ones, which traps may lower. Models of films' anneals and transistors' drift that were built on like calculations have missed their tests against measurements.", "cell": {"atoms": "In36 Ga12 Zn24 O96", "side_Å": 13.04, "film's_density_g/cm³": 6.19}, "site": "cell 3, site 82, an O that was chosen at random, apart from its cell's others", "charges": [{"charge": "+1", "start": {"hydrogen_is": "a hydroxyl", "hydrogen": [{"nearest_O_Å": 0.988, "next_O_Å": 1.72, "between_those_O_Å": 2.64, "nearest_O's_metals": "In at 2.11 Å (5 O), In at 2.14 Å (6 O)", "Bader_charge_e": 0.6}]}, "search": "14 relaxations at neighbouring places, 35 NEBs and 36 saddles", "hops": [{"hop": "the proton moves to another O", "saddles_on_the_way": 3, "at_the_highest": "H turns on its O", "H_moves_Å": [3.63], "film's_change": {"furthest_move": "O by 1.51 Å", "move_over_0.5_Å": "2 O", "bonds_broken": "2 In–O and 1 Zn–O", "bonds_made": "3 In–O"}, "saddle": {"its_unstable_mode_moves_most": "H", "hydrogen": [{"nearest_O_Å": 0.97, "next_O_Å": 2.0, "between_those_O_Å": 2.73, "nearest_O's_metals": "In at 2.07 Å (5 O), In at 2.08 Å (5 O)", "Bader_charge_e": 0.6}], "atoms_within_3.5_Å_of_the_moving_H_xyz": "H 0.00 0.00 0.00; O 0.05 0.36 -0.90; O -0.74 -1.73 0.66; O 0.00 0.72 1.97; In -2.04 -0.14 1.35; In -1.54 -0.23 -2.08; In 1.82 1.39 -1.26; In 1.97 -0.55 1.83; In 1.21 -2.47 -0.99; O -2.91 0.36 -0.61; O 3.02 0.33 0.15; Zn 0.96 2.37 1.82; O 2.23 -1.01 -2.04; O 1.81 -2.58 0.94; O 1.72 2.96 0.10", "imaginary_wavenumber_cm⁻¹": 309}, "end": {"hydrogen_is": "a hydroxyl", "hydrogen": [{"nearest_O_Å": 1.007, "next_O_Å": 1.54, "between_those_O_Å": 2.51, "nearest_O's_metals": "In at 2.15 Å (6 O), In at 2.19 Å (6 O), In at 2.29 Å (6 O)", "Bader_charge_e": 0.61}]}, "end_over_the_start_eV": {"r²SCAN": 0.33, "HSE06": 0.38, "DD-PBE0": 0.37, "HISS": 0.38, "HSE06, relaxed": 0.35}, "barrier_eV": {"r²SCAN": 0.53, "HSE06": 0.57, "DD-PBE0": 0.57, "HISS": 0.6, "HSE06, relaxed": 0.57}, "barrier's_range_across_methods": {"eV": 0.07, "percent_of_their_mean": 13}, "zero-point_change_eV": -0.04, "other_saddles_that_slow_it": [{"over_r²SCAN's_highest_eV": {"r²SCAN": -0.01, "HSE06": 0.01, "DD-PBE0": 0.02, "HISS": 0.03}, "imaginary_wavenumber_cm⁻¹": 208, "zero-point_change_eV": -0.04, "prefactor_THz": {"100 °C": 30.0, "250 °C": 29.0, "400 °C": 29.0}}, {"over_r²SCAN's_highest_eV": {"r²SCAN": -0.03, "HSE06": -0.03, "DD-PBE0": -0.03, "HISS": -0.03}, "imaginary_wavenumber_cm⁻¹": 55, "zero-point_change_eV": -0.04, "prefactor_THz": {"100 °C": 14.0, "250 °C": 11.0, "400 °C": 9.5}}], "rates": {"100 °C": {"prefactor_THz": 210.0, "log10_of_the_rate_per_second": {"r²SCAN": 6.1, "HSE06": 5.4, "DD-PBE0": 5.4, "HISS": 4.8, "HSE06, relaxed": 5.4}, "range_in_decades": 1.3, "H's_rate_over_D's": 1.3}, "250 °C": {"prefactor_THz": 200.0, "log10_of_the_rate_per_second": {"r²SCAN": 8.0, "HSE06": 7.5, "DD-PBE0": 7.5, "HISS": 7.2, "HSE06, relaxed": 7.5}, "range_in_decades": 0.9, "H's_rate_over_D's": 1.2}, "400 °C": {"prefactor_THz": 200.0, "log10_of_the_rate_per_second": {"r²SCAN": 9.1, "HSE06": 8.7, "DD-PBE0": 8.7, "HISS": 8.4, "HSE06, relaxed": 8.7}, "range_in_decades": 0.6, "H's_rate_over_D's": 1.2}}, "notes": ["Its rates, and H's over D's (in r²SCAN), count the other saddles given too, while the barrier and the prefactor beside them are those of r²SCAN's highest alone. A height over it is from single points at both saddles, as the search left them, with spin tested only at a narrow gap. Relaxed HSE06 takes HSE06's."]}, {"hop": "the proton moves to another O", "saddles_on_the_way": 1, "H_moves_Å": [1.56], "film's_change": {"furthest_move": "O by 0.93 Å", "move_over_0.5_Å": "3 O and 1 Zn", "bonds_broken": "1 In–O and 2 Zn–O", "bonds_made": "2 Zn–O"}, "saddle": {"its_unstable_mode_moves_most": "H", "hydrogen": [{"nearest_O_Å": 1.203, "next_O_Å": 1.25, "between_those_O_Å": 2.37, "nearest_O's_metals": "Zn at 1.96 Å (4 O), In at 2.14 Å (5 O), In at 2.22 Å (5 O)", "Bader_charge_e": 0.6}], "atoms_within_3.5_Å_of_the_moving_H_xyz": "H 0.00 0.00 0.00; O 0.92 0.70 0.31; O -0.44 -1.08 -0.44; In 1.60 -1.00 -0.94; Zn 1.04 0.25 2.21; O -0.06 1.31 -2.23; In 0.23 2.52 -0.58; O 0.04 -1.37 2.41; In -1.75 -1.89 1.38; O -0.87 2.92 1.25; In -1.64 -2.37 -1.62; O -2.76 -0.02 1.94; O 2.85 -1.81 0.55; O -3.01 1.45 -0.97", "imaginary_wavenumber_cm⁻¹": 986}, "end": {"hydrogen_is": "a hydroxyl", "hydrogen": [{"nearest_O_Å": 1.003, "next_O_Å": 1.67, "between_those_O_Å": 2.54, "nearest_O's_metals": "Zn at 2.07 Å (4 O), In at 2.20 Å (5 O), In at 2.31 Å (5 O)", "Bader_charge_e": 0.6}]}, "end_over_the_start_eV": {"r²SCAN": 0.73, "HSE06": 0.71, "DD-PBE0": 0.71, "HISS": 0.63, "HSE06, relaxed": 0.71}, "barrier_eV": {"r²SCAN": 0.95, "HSE06": 0.95, "DD-PBE0": 0.95, "HISS": 0.94, "HSE06, relaxed": 0.96}, "barrier's_range_across_methods": {"eV": 0.02, "percent_of_their_mean": 2}, "zero-point_change_eV": -0.1, "rates": {"100 °C": {"prefactor_THz": 340.0, "log10_of_the_rate_per_second": {"r²SCAN": 1.7, "HSE06": 1.7, "DD-PBE0": 1.7, "HISS": 1.8, "HSE06, relaxed": 1.6}, "range_in_decades": 0.2, "H's_rate_over_D's": 4.5}, "250 °C": {"prefactor_THz": 110.0, "log10_of_the_rate_per_second": {"r²SCAN": 4.9, "HSE06": 4.9, "DD-PBE0": 4.9, "HISS": 5.0, "HSE06, relaxed": 4.8}, "range_in_decades": 0.1, "H's_rate_over_D's": 2.9}, "400 °C": {"prefactor_THz": 64.0, "log10_of_the_rate_per_second": {"r²SCAN": 6.7, "HSE06": 6.7, "DD-PBE0": 6.7, "HISS": 6.8, "HSE06, relaxed": 6.6}, "range_in_decades": 0.1, "H's_rate_over_D's": 2.3}}}, {"hop": "the proton moves to another O", "saddles_on_the_way": 1, "H_moves_Å": [2.64], "film's_change": {"furthest_move": "O by 1.25 Å", "move_over_0.5_Å": "3 O, 1 In and 2 Zn", "bonds_broken": "3 In–O and 2 Zn–O", "bonds_made": "3 In–O and 2 Zn–O"}, "saddle": {"its_unstable_mode_moves_most": "H", "hydrogen": [{"nearest_O_Å": 1.173, "next_O_Å": 1.33, "between_those_O_Å": 2.5, "nearest_O's_metals": "In at 2.11 Å (6 O), In at 2.27 Å (6 O), In at 2.33 Å (5 O)", "Bader_charge_e": 0.61}], "atoms_within_3.5_Å_of_the_moving_H_xyz": "H 0.00 0.00 0.00; O 0.70 0.86 0.38; O -0.84 -0.89 -0.53; In -0.80 2.21 -0.26; In -0.59 -2.37 0.85; In 2.16 1.02 -1.35; O 1.02 -0.27 -2.59; O -1.93 1.14 -1.82; O -1.96 1.70 1.54; In -0.14 -2.08 -2.26; O 0.99 -2.17 2.13; O 0.63 2.57 -1.83; In 2.60 -0.95 1.67; O 3.28 -0.20 -0.10; Zn -2.88 -0.05 1.59; O -1.89 -1.57 2.33; In 1.31 2.33 2.09; In -3.01 -0.67 -1.62; O 0.73 -3.33 -0.76", "imaginary_wavenumber_cm⁻¹": 913}, "end": {"hydrogen_is": "a hydroxyl", "hydrogen": [{"nearest_O_Å": 0.975, "next_O_Å": 1.83, "between_those_O_Å": 2.52, "nearest_O's_metals": "In at 2.05 Å (5 O), In at 2.23 Å (5 O), In at 2.30 Å (5 O)", "Bader_charge_e": 0.61}]}, "end_over_the_start_eV": {"r²SCAN": 0.69, "HSE06": 0.7, "DD-PBE0": 0.69, "HISS": 0.66, "HSE06, relaxed": 0.68}, "barrier_eV": {"r²SCAN": 1.28, "HSE06": 1.28, "DD-PBE0": 1.28, "HISS": 1.31, "HSE06, relaxed": 1.27}, "barrier's_range_across_methods": {"eV": 0.04, "percent_of_their_mean": 3}, "zero-point_change_eV": -0.12, "rates": {"100 °C": {"prefactor_THz": 1800.0, "log10_of_the_rate_per_second": {"r²SCAN": -2.0, "HSE06": -2.0, "DD-PBE0": -2.0, "HISS": -2.4, "HSE06, relaxed": -1.8}, "range_in_decades": 0.6, "H's_rate_over_D's": 4.8}, "250 °C": {"prefactor_THz": 540.0, "log10_of_the_rate_per_second": {"r²SCAN": 2.4, "HSE06": 2.4, "DD-PBE0": 2.4, "HISS": 2.1, "HSE06, relaxed": 2.5}, "range_in_decades": 0.4, "H's_rate_over_D's": 3.0}, "400 °C": {"prefactor_THz": 300.0, "log10_of_the_rate_per_second": {"r²SCAN": 4.9, "HSE06": 4.9, "DD-PBE0": 4.9, "HISS": 4.7, "HSE06, relaxed": 5.0}, "range_in_decades": 0.3, "H's_rate_over_D's": 2.3}}}]}, {"charge": "−1", "start": {"hydrogen_is": "H on metal", "hydrogen": [{"nearest_O_Å": 2.409, "its_metals": "Ga at 1.68 Å (4 O), In at 1.90 Å (5 O), Zn at 2.16 Å (4 O)", "Bader_charge_e": -0.49}]}, "search": "58 relaxations at neighbouring places, 17 NEBs and 22 saddles", "ionising": "It can give electrons to the conduction band, as it becomes a hydroxyl. In r²SCAN the lowest such way found has its top 1.18 eV over the start. That is only an upper bound, and has no rate, since the band lies well over its true edge at this k-point.", "hops": "None with a converged saddle and its electrons trapped all the way was found within about 2.5 eV, which doesn't show that there is none."}], "note_on_the_runs": "A run of rough relaxations has up to four, with the time of all and the steps of the longest.", "run_times": ["rough r²SCAN relaxations of a search, in our DFT code, 20 runs (169 atoms): 157 to 571 s each on 8 vCPUs (AMD EPYC).", "rough r²SCAN bands, with their saddles and descents, in our DFT code, 52 runs (169 atoms): 145 to 2,186 s each on 8 vCPUs (AMD EPYC).", "r²SCAN saddle search and single point, in our DFT code, 4 runs (169 atoms): 281 to 471 s each on 8 vCPUs (AMD EPYC).", "single points in HSE06, DD-PBE0, HISS, with the search for lower states, in our DFT code, 5 runs (169 atoms): 39 to 55 s each on one H200.", "HSE06 saddle search and single point, in our DFT code, 2 runs (169 atoms): 30 to 32 s each on one H200.", "r²SCAN relaxation and single point, in our DFT code, 3 runs (169 atoms): 243 to 366 s each on 8 vCPUs (AMD EPYC).", "HSE06 relaxation and single point, in our DFT code, 3 runs (169 atoms): 22 to 28 s each on one H200.", "the whole cell's rough r²SCAN force constants, by finite differences, in our DFT code, 4 runs (169 atoms): 167 to 197 s each on one H200.", "single points in HSE06, DD-PBE0, HISS, with the search for lower states, in our DFT code (169 atoms): 49 s on one H100.", "HSE06 saddle search and single point, in our DFT code (169 atoms): 29 s on one H100.", "the whole cell's rough r²SCAN force constants, by finite differences, in our DFT code, 2 runs (169 atoms): 187 to 296 s each on one H100.", "single points in r²SCAN, HSE06, DD-PBE0, HISS, with the search for lower states, in our DFT code, 3 runs (169 atoms): 47 to 61 s each on one H100."]}